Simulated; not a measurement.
{"formula": "Ba2RhAuGa", "space_group": "P4/nmm", "property": "electric field gradients and quadrupole couplings", "method": {"name": "r²SCAN", "program": "dft", "known_error": "These runs use's own PAW data, which differ from the ground state's."}, "notes": ["The gradients are for atoms at rest. Vzz is the tensor's principal value of largest size. A coupling is the size of eQVzz/h, for the isotope's tabulated quadrupole moment Q (Stone, IAEA, INDC(NDS)-0833, 2021). A site's number counts its element's sites in the structure's order.", "Spin–orbit coupling is left out, which can move the gradients at and beside Au. In our tests it moved some heavy elements' by next to nothing, and Bi's in Bi₂Se₃ by over half."], "caution": "Some of these results are doubtful; see the notes after them.", "values": {"sites": {"Ba1": {"Vzz_1e21_V_per_m2": -6.2, "asymmetry": 0.0, "isotope": "137Ba", "quadrupole_coupling_size_MHz": 35.4, "highest_NQR_line_MHz": 17.7}, "Ba2": {"Vzz_1e21_V_per_m2": 4.88, "asymmetry": 0.0, "isotope": "137Ba", "quadrupole_coupling_size_MHz": 27.8, "highest_NQR_line_MHz": 13.9}, "Rh": {"Vzz_1e21_V_per_m2": 3.62, "asymmetry": 0.0}, "Au": {"Vzz_1e21_V_per_m2": -2.24, "asymmetry": 0.0, "Vzz_axis": "along c (towards a neighbouring Ba)", "isotope": "197Au", "quadrupole_coupling_size_MHz": 29.6, "highest_NQR_line_MHz": 14.8}, "Ga": {"Vzz_1e21_V_per_m2": 1.97, "asymmetry": 0.0, "isotope": "69Ga", "quadrupole_coupling_size_MHz": 8.14, "highest_NQR_line_MHz": 4.07}}}, "structure": {"origin_choice": 2, "cell": {"a": 4.549, "c": 15.11}, "sites": [["Ba", "2c", 0.25, 0.25, 0.1635], ["Ba", "2c", 0.25, 0.25, 0.6064], ["Rh", "2a", 0.75, 0.25, 0], ["Au", "2c", 0.25, 0.25, 0.3875], ["Ga", "2c", 0.25, 0.25, 0.9285]], "relaxed_in": "r²SCAN", "starting_structure": "a calculated one from the Alexandria database"}, "ground_state": {"method": "r²SCAN", "program": "dft", "energy_above_hull_meV_per_atom": 26, "magnetic_order": "none"}, "notes_on_the_results": {"notes": ["By Löwdin's projections in the DFT code, Au's d orbitals hold 9.71 electrons, and dxy + dx²−y² − (dxz + dyz)/2 − dz² is −0.01, with z along the axis of Vzz. These counts move charge from anions to cations, so they compare only between sites with like neighbours, and to about 0.03 electron. A positive imbalance makes Vzz more positive, but uneven p orbitals, which aren't counted, often outweigh it.", "The gradient at Au is less sure than the known error says. Those of linear gold(I) were 11 to 38% too small, and those of square-planar gold(III) up to 1.9 mm/s off, most of all where the measured one is near zero.", "At Ba1, Ba2, Rh and Ga, a coarser mesh of k-points may change the gradient by up to a quarter, or by 0.04 × 10²¹ V/m² where it is small."]}, "run_times": {"this_property": ["r²SCAN single point with electric field gradients (10 atoms, 1,296 k-points): 70 s on 4 vCPUs (Intel Xeon).", "r²SCAN single point with electric field gradients on a coarser k-mesh as a check (10 atoms, 588 k-points): 1.7 min on 4 vCPUs (Intel Xeon).", "r²SCAN single point (10 atoms, 288 k-points): 43 s on 4 vCPUs (AMD EPYC).", "Together these used 14 vCPU-minutes."]}}